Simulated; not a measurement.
{"formula": "LaTe3", "space_group": "Cmcm", "property": "sound speeds, the Debye temperature, and rough estimates of the thermal conductivity", "method": {"name": "Christoffel's equation for sound, starting from the crystal as relaxed in r²SCAN+rVV10", "program": "dft", "run_in": "r²SCAN+rVV10", "by_quantity": ["Debye temperature, longitudinal speed of sound, transverse speed of sound: r²SCAN+rVV10, from the elastic constants"], "in_general": "The elastic constants, from strained cells in the ground state's own method, give the speeds and the Debye temperature. Cahill's model gives the conductivity of a glass, and Slack's formula a rough one for the crystal, with no scattering calculated and the anharmonicity guessed from Poisson's ratio. In our test on 51 measured crystals, with r²SCAN's elastic constants, Slack's was typically off by a factor of 2.6, either way. The ground state's own program gives the stresses. Our own scripts fit the elastic constants to them, and apply the published formulas."}, "caution": "Some of these results are doubtful; see the notes after them.", "structure": {"cell": {"a": 4.432, "b": 26.629, "c": 4.384}, "sites": [["La", "4c", 0, 0.1693, 0.25], ["Te", "4c", 0, 0.2956, 0.25], ["Te", "4c", 0, 0.5709, 0.25], ["Te", "4c", 0, 0.9295, 0.25]], "relaxed_in": "r²SCAN+rVV10", "starting_structure": "a calculated one from the Materials Project"}, "values": {"longitudinal_sound_speed_of_a_polycrystal_in_km/s": 3.32, "shear_sound_speed_of_a_polycrystal_in_km/s": 1.88, "Debye_mean_of_the_sound_speeds_in_km/s": 2.0, "highest_sound_speed_in_any_direction_in_km/s": 4.41, "lowest_sound_speed_in_any_direction_in_km/s": 1.45, "acoustic_impedance_of_a_polycrystal_in_MRayl": 22.2, "Debye_temperature_from_the_elastic_constants_in_K": 187, "least_lattice_thermal_conductivity_at_300_K_by_Cahill's_model_in_W/(m_K)": 0.38, "lattice_thermal_conductivity_at_300_K_by_Slack's_formula_in_W/(m_K)": null}, "notes_on_the_results": {"notes": ["Sound, from the elastic constants by the DFT code's r²SCAN+rVV10: in a polycrystal 3.32 km/s lengthwise and 1.88 in shear, from a bulk modulus of 42.3 GPa, a shear modulus of 23.7 GPa and a density of 6.70 g/cm³. Its acoustic impedance is 22.2 MRayl.", "The three waves' speeds in km/s are 3.85, 2.78 and 1.45 along a; 2.79, 1.46 and 1.45 along b; 3.83, 2.78 and 1.46 along c. Over all directions they range from 1.45 to 4.41.", "Debye temperature: 187 K, from a mean speed of 2.00 km/s, which is over the single crystal's directions and weights the slowest waves most.", "Cahill's model gives 0.38 W/(m K) at 300 K for the conductivity that its lattice would have as a glass, which is roughly the least that it could have.", "In r²SCAN+rVV10 it is a metal, whose electrons carry and scatter heat, so Slack's estimate is left out.", "A strain moves atoms by up to 0.09 Å, so a constant may depend on the strain's size."]}, "run_times": {"this_calculation": ["r²SCAN+rVV10 relaxation in a fixed cell for the elastic constants, 7 runs (8 atoms, 3,600 k-points): from 3.9 min (3 steps) to 12 min (5 steps) on 16 vCPUs, summing to 54 min.", "r²SCAN+rVV10 single point for the elastic constants (8 atoms, 3,600 k-points): 52 s on 16 vCPUs (AMD EPYC).", "Together these used 15 vCPU-hours."]}}